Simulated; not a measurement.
{"formula": "Mg5Rh6Sb", "space_group": "Immm", "property": "Mössbauer parameters", "of": {"nucleus": "121Sb"}, "method": {"name": "r²SCAN", "program": "dft", "known_error": "In our tests its isomer shifts missed 16 measured ones by 0.5 mm/s on average, and its quadrupole couplings missed 83 measured ones of various elements, three of them Sb's, by 10% in the median."}, "notes": ["The parameters are for atoms at rest. Velocities are for the γ ray of 37.13 keV. The coupling is eQVzz, for the ground level's tabulated quadrupole moment Q of −543 mb (Stone, IAEA, INDC(NDS)-0833, 2021).", "The isomer shift is against InSb, from the density at the nucleus by a straight line that is fitted to the measured shifts of 16 sites. In our tests that line put InSb itself at +0.47 mm/s, and not at zero. How well it ranks similar crystals hasn't been tested.", "Spin–orbit coupling is left out, which can move the gradients at and beside Sb. In our tests it moved some heavy elements' by next to nothing, and Bi's in Bi₂Se₃ by over half."], "values": {"sites": {"Sb": {"isomer_shift_mm_per_s": 3.51, "quadrupole_coupling_mm_per_s": 0.95, "Vzz_1e21_V_per_m2": -2.16, "asymmetry": 0.27, "Vzz_axis": "along c"}}}, "structure": {"cell": {"a": 4.395, "b": 6.212, "c": 13.162}, "sites": [["Mg", "2a", 0, 0, 0], ["Mg", "4i", 0, 0, 0.3278], ["Mg", "4j", 0.5, 0, 0.1664], ["Rh", "4h", 0, 0.2444, 0.5], ["Rh", "8l", 0, 0.253, 0.1642], ["Sb", "2d", 0.5, 0, 0.5]], "relaxed_in": "r²SCAN", "starting_structure": "a calculated one from the Alexandria database"}, "ground_state": {"method": "r²SCAN", "program": "dft", "energy_above_hull_meV_per_atom": 0, "magnetic_order": "none"}, "notes_on_the_results": {"notes": ["By Löwdin's projections, Sb's valence shell holds 1.51 s and 3.50 p electrons, of which the p orbital along the axis of Vzz holds 1.18 electrons, and the two across it 1.16 each on average. These counts move charge from anions to cations, so they compare only between sites with like neighbours, and to about 0.03 electron. In our tests an imbalance of under 0.2 electron followed the gradient poorly. In a few test crystals an s electron was worth about −19 mm/s of shift, and a p electron +1."]}, "run_times": {"this_property": ["r²SCAN single point with electric field gradients (12 atoms, 1,080 k-points): 14 s on 16 vCPUs (AMD EPYC).", "r²SCAN single point with electric field gradients (12 atoms, 480 k-points): 28 s on 4 vCPUs (AMD EPYC).", "r²SCAN single point (12 atoms, 480 k-points): 36 s on 4 vCPUs (AMD EPYC).", "Together these used 8.0 vCPU-minutes."]}}